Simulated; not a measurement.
{"formula": "Nb2C", "space_group": "P-31m", "property": "relaxed structure and formation energy", "method": {"name": "r²SCAN", "program": "dft", "known_error": "On alloys and other crystals with few anions or none in our tests, it missed measured formation enthalpies by 0.05 eV per atom and volumes by 1.5% on average. Its competing phases and elements may have used any of our builds. Put on one zero, their energies agreed within 0.13 meV per atom in nine of ten, but about one magnetic run in fifty ended in another state."}, "notes": ["A learned potential took the relaxation's first steps, and DFT finished it. No distortion of lower symmetry was looked for, except any that an order of spins or orbitals brings, so the crystal may be unstable against one.", "The hull is built from a list of measured and predicted phases of these elements, in the same method. Most of those were relaxed by a learned potential and then loosely by DFT, which in a few left the potential's cell as it was.", "In our tests the cohesive energies of 22 transition metals missed by 0.4 eV per atom on average, and a compound carries its elements' errors in proportion.", "The states at the Fermi level are averaged over about 0.1 eV.", "A label such as C1 counts that element's sites, in the structure's order.", "The formation energy is relative to bcc Nb and graphite."], "values": {"formation_energy_eV_per_atom": -0.57, "energy_above_hull_meV_per_atom": 21, "cohesive_energy_eV_per_atom": 7.4, "band_gap_eV": 0.0, "states_at_fermi_level_per_eV_per_atom": 0.37, "unenhanced_sommerfeld_coefficient_mJ_per_K2_per_mol_of_atoms": 0.86, "density_g_per_cm3": 7.8, "volume_Å3_per_atom": 14.05, "magnetic_order": "none", "dimensions_of_bonding": 3, "is_polar": false, "nearest_neighbours_Å": {"Nb–C": 2.19}, "neighbours": {"Nb": "3 C (2 at 2.19 and 1 at 2.21 Å) and 12 Nb at 3.03 to 3.18 Å", "C1": "6 Nb at 2.21 Å [CNb₆ octahedron]", "C2": "6 Nb at 2.19 Å [CNb₆ octahedron]"}, "lowest_mixture_of_other_formulas": [{"formula": "Nb3C2", "space_group": "Fddd", "share_of_atoms": 0.833, "formation_energy_eV_per_atom": -0.631, "structure_is_from": "Alexandria"}, {"formula": "Nb", "share_of_atoms": 0.167}], "energy_above_that_mixture_meV_per_atom": -44}, "measured": ["Measured on NbC0.5 (alloy, orthorhombic): Sommerfeld coefficient 0.559 mJ/(K²·mol of atoms).", "Measured on NbC0.5 (alloy, orthorhombic): band gap 0 eV (a metal, no gap).", "Measured on Nb2C (hexagonal, P63/mmc): cohesive energy 8.1 eV per atom (atomization energy from thermochemical data at 298 K).", "Measured on Nb2C (Fe2N type, P63/mmc): density 7800 kg/m³.", "Measured on Nb2C (β, hexagonal): density 7.85 g/cm³ (X-ray density).", "Measured on Nb2C (phase not stated): formation enthalpy -45.4 kcal/mol (298 K).", "Measured on Nb2C (Mo2C type, hexagonal, P63/mmc): formation enthalpy -190 kJ/mol (298 K).", "Measured on Nb2C (phase not stated): formation enthalpy -194.97 kJ/mol (298 K)."], "structure": {"cell": {"a": 5.431, "c": 4.949}, "sites": [["Nb", "6k", 0.3376, 0, 0.2491], ["C", "1a", 0, 0, 0], ["C", "2d", "1/3", "2/3", 0.5]], "relaxed_in": "r²SCAN", "before_relaxation": {"source": "a calculated one from the Materials Cloud three-dimensional crystals database, as copied in the data set Massive Atomic Diversity", "space_group": "P-31m", "cell": {"a": 5.384, "c": 4.925}, "sites": [["Nb", "6k", 0.3368, 0, 0.2501], ["C", "1a", 0, 0, 0], ["C", "2d", "1/3", "2/3", 0.5]]}}, "notes_on_the_results": {"notes": ["Through its 3 C, Nb shares an edge with 1 Nb, and corners with 13 Nb (Nb–C–Nb 88 to 180°).", "The crystal lies 21 meV per atom above another structure of this formula, one from the Materials Project in space group Pnma. That structure has a formation energy of −0.591 eV per atom and 14.1 Å³ per atom, and is listed with 12 atoms in its primitive cell. On its own mesh of k-points, that structure's gap is zero in r²SCAN. The Materials Project or the COD lists a sample in that space group.", "No lower state came from starting with parallel spins."]}, "run_times": {"relaxation_and_ground_state": ["r²SCAN single point, 5 runs (9 atoms): from 6 s (7×7×7 k-mesh, light settings) to 13 s (810 k-points) on 4 vCPUs (AMD EPYC), summing to 48 s.", "r²SCAN relaxation (9 atoms, 392 k-points, 6 steps): 8 s on 16 vCPUs (AMD EPYC).", "r²SCAN single point with band energies (9 atoms, 392 k-points, bands at 216 k-points): 7 s on 16 vCPUs (Intel Xeon).", "Together these used 7.2 vCPU-minutes."]}}